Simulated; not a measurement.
{"formula": "TaW3", "space_group": "Immm", "property": "phonon spectrum", "method": {"name": "harmonic phonons by finite displacements in r²SCAN", "program": "The DFT code for the forces and phonopy 4.13 for the interpolation, with our own scripts for the force constants and sums", "known_error": "In our tests on crystals that r²SCAN makes metals without moments, the entropy at 298 K was typically 2% from the measured one and at worst 13% too low (13 crystals), the highest optical frequency at Γ, without any longitudinal shift, typically 4% and at worst 14% (14), and the zone's boundary wasn't tested."}, "notes": ["The force constants are from frozen waves at 12 distinct wavevectors, on a superlattice that is at least 9 Å across.", "The electrons are smeared by 0.15 eV, which weakens any anomaly that comes from the Fermi surface.", "On a superlattice under 10 Å across the displacements may be off by 5% or more, since it has few of the long waves on which they rest.", "The sums over the modes are given whether or not the crystal survives to each temperature, and leave out anharmonicity, thermal expansion and the electrons' part.", "The k-points can move a metal's low modes far: in our tests a denser mesh raised one by half in one metal, and made a large imaginary one real in another.", "An instability that the Fermi surface causes between the calculated wavevectors could be missed, as could a weak one to a uniform strain.", "The Debye temperature is that of a Debye spectrum with the same mean frequency, and can lie far from the usual one, which rests on the sound waves.", "The dispersion's lines are in the reciprocal axes of the conventional cell, and run from Γ up to the wave that doubles the primitive cell. A point with * is interpolated, which is least sure for the lowest branches, and can make a real mode imaginary. On a superlattice under 10 Å across, a low mode with * can be off by half or more, as one was in our test of HfVGe.", "Wavevectors q are in the reciprocal axes of the conventional cell.", "The values leave out spin–orbit coupling."], "structure": {"cell": {"a": 3.196, "b": 4.516, "c": 9.052}, "sites": [["Ta", "2a", 0, 0, 0], ["W", "2c", 0.5, 0.5, 0], ["W", "4j", 0.5, 0, 0.2535]], "relaxed_in": "r²SCAN", "starting_structure": "a calculated one from the Open Quantum Materials Database"}, "values": {"has_imaginary_modes": false, "highest_frequency_cm-1": 219, "optical_frequencies_at_gamma_cm-1": [151, 157, 164, 182, 184, 184, 199, 212, 219], "frequencies_at_zone_boundary_cm-1": {"q = (0, 0, 1)": [93, 98, 103, 104, 151, 155, 162, 163, 197, 207, 207, 218], "q = (0, 1/2, 1/2)": [103, 107, 108, 113, 153, 158, 164, 165, 175, 185, 210, 213], "q = (1/2, 0, 1/2)": [139, 140, 142, 146, 162, 166, 175, 177, 192, 200, 201, 206], "q = (1/2, 1/2, 0)": [146, 150, 150, 152, 152, 160, 168, 169, 191, 206, 206, 214]}, "dispersion_cm-1": {"(ζ, 0, 0)": {"ζ = 0": [0, 0, 0, 151, 157, 164, 182, 184, 184, 199, 212, 219], "ζ = 1/4*": [62, 68, 127, 159, 167, 171, 178, 187, 190, 196, 204, 205], "ζ = 1/2": [129, 130, 150, 156, 161, 169, 177, 178, 179, 198, 200, 204], "ζ = 3/4*": [123, 125, 125, 126, 160, 172, 173, 175, 179, 182, 207, 213], "ζ = 1": [93, 98, 103, 104, 151, 155, 162, 163, 197, 207, 207, 218]}, "(0, ζ, 0)": {"ζ = 0": [0, 0, 0, 151, 157, 164, 182, 184, 184, 199, 212, 219], "ζ = 1/4*": [46, 55, 93, 154, 159, 159, 163, 167, 167, 209, 212, 219], "ζ = 1/2": [96, 103, 126, 129, 130, 133, 162, 173, 186, 203, 206, 210], "ζ = 3/4*": [101, 105, 107, 109, 138, 139, 179, 179, 193, 196, 208, 208], "ζ = 1": [93, 98, 103, 104, 151, 155, 162, 163, 197, 207, 207, 218]}, "(0, 0, ζ)": {"ζ = 0": [0, 0, 0, 151, 157, 164, 182, 184, 184, 199, 212, 219], "ζ = 1/4*": [22, 26, 45, 147, 151, 162, 176, 184, 186, 199, 211, 219], "ζ = 1/2": [47, 53, 88, 135, 138, 159, 163, 190, 191, 198, 206, 219], "ζ = 3/4*": [73, 80, 116, 123, 128, 154, 156, 189, 197, 201, 202, 219], "ζ = 1": [93, 98, 103, 104, 151, 155, 162, 163, 197, 207, 207, 218]}}, "density_of_states": {"bin_width_cm-1": 20, "percent_of_modes": [0, 0, 1, 2, 3, 6, 10, 22, 21, 15, 19]}, "mean_frequency_cm-1": 163, "mean_frequency_by_element_cm-1": {"Ta": 164, "W": 162}, "debye_temperature_of_the_mean_frequency_K": 312, "widest_gap_cm-1": 0, "zero_point_energy_meV_per_atom": 30.2, "vibrational_free_energy_meV_per_atom": {"50 K": 30, "100 K": 27, "200 K": 9, "298 K": -19, "600 K": -150, "1000 K": -384}, "vibrational_entropy_J_per_K_mol_atoms": {"50 K": 2.1, "100 K": 9.7, "200 K": 23.3, "298 K": 32.5, "600 K": 49.5, "1000 K": 62.1}, "isochoric_heat_capacity_J_per_K_mol_atoms": {"50 K": 5.9, "100 K": 16.1, "200 K": 22.2, "298 K": 23.6, "600 K": 24.6, "1000 K": 24.8}, "isochoric_specific_heat_at_298_K_J_per_g_K": 0.129, "mean_on_site_force_constant_N_per_m": {"Ta": 304, "W": 299}, "rms_displacement_along_one_axis_at_298_K_Å": {"Ta": 0.047, "W": 0.047}, "rms_displacement_along_one_axis_at_0_K_Å": {"Ta": 0.025, "W": 0.025}, "rms_displacement_by_axis_at_298_K_Å": {"Ta": {"a": 0.047, "b": 0.047, "c": 0.048}, "W": {"a": 0.047, "b": 0.047, "c": 0.047}}}, "ground_state": {"method": "r²SCAN", "program": "dft", "energy_above_hull_meV_per_atom": 5, "magnetic_order": "none"}, "notes_on_the_results": {"notes": ["The zone's boundary is listed only where a wave doubles the cell. The softest mode there has 50% of its kinetic energy on W and 50% on Ta, and moves the atoms mostly along a.", "The spectrum has no gap wider than 6 cm⁻¹."]}, "run_times": {"this_property": ["r²SCAN single point, 45 runs: from 22 s (4 atoms, 2,560 k-points) to 1.7 min (16 atoms, 640 k-points) on 16 vCPUs (AMD EPYC), summing to 47 min.", "phonopy, phonon spectrum and thermal properties from given force constants (4 atoms): 1 s on 4 vCPUs (AMD EPYC).", "phonopy, phonon density of states from given force constants (4 atoms): 2 s on 4 vCPUs (AMD EPYC).", "phonopy, phonon dispersion from given force constants (4 atoms): 2 s on 4 vCPUs (AMD EPYC).", "Together these used 12 vCPU-hours."]}}